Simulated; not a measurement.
{"formula": "Mg3MoN4", "space_group": "Pmn2_1", "property": "point defect", "of": {"defect": "interstitial H"}, "method": {"name": "DD-RSH-CAM supercell at one k-point, with the atoms held where r²SCAN left them after a search in PBEsol, and corrected for its size", "program": "VASP 6.6.1, with our DFT code for the band gap and the permittivities, and pydefect 0.10.1 for the correction", "known_error": "Hydrogen's levels were 0.13 eV from measured ones on average in eight semiconductors, though in wide gaps it came out deep where a shallow state is also seen."}, "notes": ["Charges from +1 to −1 were calculated, in a supercell of 64 atoms whose images lie 10.3 Å apart. There, at one mean-value k-point, away from Γ, VASP relaxed eleven defect structures with PBEsol, and then, with r²SCAN, the best at each charge that the defect held. A relaxation stops, often at its first step in the second functional, once it is predicted to gain under 4 meV more in the first or 8 meV in the second, and that gain is counted. One that runs out of steps may have up to 50 meV left. The size correction (after Kumagai and Oba) uses a static permittivity of 8.6 to 10.8 by axis.", "VASP then ran DD-RSH-CAM on three of the defect's structures and on the perfect cell, with the atoms held. Those are the states that were stable in r²SCAN or might become so, and the hybrid hasn't tested any other charge. The valence-band top is the perfect cell's highest level, moved by r²SCAN's step from its k-point to the true top, and the gap of 5.1 eV is DD-RSH-CAM's by our DFT code. DD-RSH-CAM's share of exact exchange falls from 100% at short range to 20% at long range, which is the inverse of the crystal's electronic permittivity, and is half way between at 0.4 Å. Where a band edge is made of d levels whose shell isn't full, DD-RSH-CAM's gap can be far too wide: by 1 to 3 eV in the monoxides from MnO to NiO (Liu et al., 2020, J. Phys.: Condens. Matter 32, 015502). In our tests it is 0.7 eV too wide in TiO₂, whose shell is empty, and in LiCoO₂, whose cobalt has no moment, it is 6.5 eV where HSE06 gives 4.2.", "Only its likeliest places were calculated, so a lower one may have been missed. Only the nearest neighbours are listed, so longer bonds may be left out.", "The remaining notes are on the crystal's structure and ground state.", "The gap in r²SCAN is typically 20 to 30% too narrow, by our tests."], "caution": "Some of these results are doubtful; see the notes after them.", "structure": {"cell": {"a": 6.726, "b": 5.816, "c": 5.229}, "sites": [["Mg", "2a", 0, 0.1612, 0], ["Mg", "4b", 0.2476, 0.3309, 0.4993], ["Mo", "2a", 0, 0.8293, 0.4906], ["N", "2a", 0, 0.1351, 0.5969], ["N", "2a", 0, 0.8266, 0.1381], ["N", "4b", 0.2305, 0.6774, 0.5976]], "relaxed_in": "r²SCAN", "starting_structure": "a calculated one from the Materials Project"}, "values": {"host_band_gap_eV": 5.11, "stable_charges": [1, 0, -1], "transition_levels": [{"charges": "+1/0", "above_valence_band_eV": 3.48, "below_conduction_band_eV": 1.63}, {"charges": "0/-1", "above_valence_band_eV": 3.64, "below_conduction_band_eV": 1.47}]}, "ground_state": {"method": "r²SCAN", "program": "our DFT code", "energy_above_hull_meV_per_atom": 0, "magnetic_order": "none"}, "notes_on_the_results": {"notes": ["As the Fermi level rises through the gap, the defect's charge goes from +1 to 0, then −1. (+1/0) lies 3.48 eV above the valence-band top and 1.63 eV below the conduction-band bottom. (0/−1) lies 3.64 eV above the valence-band top and 1.47 eV below the conduction-band bottom.", "Counting from the valence-band top, the study from r²SCAN's energies, in HSE06's gap of 4.3 eV, has (+1/−1) at 2.95 eV. That puts (+1/−1) 1.30 eV below HSE06's conduction-band bottom.", "At a charge of +1, it has 1 N at 1.04 Å. At a charge of 0, with one unpaired electron and 80% of the atoms' spin on one Mo, it has 1 N at 1.05 Å. At a charge of −1, it has 2 Mg at 1.92 Å and 1 Mo at 2.12 Å.", "At a charge of 0, DD-RSH-CAM leaves a force of 0.7 eV/Å, net of any in the perfect cell, on an atom, so that state might gain up to some tenths of an eV by relaxing.", "The charge 0 is stable by only 0.08 eV, which is within this method's error, so it may not be stable at all.", "The remaining notes are on the crystal's structure and ground state.", "Learned potentials relaxed some other structures of this formula and put them higher, and DFT didn't calculate them, so one may still be lower."]}, "run_times": {"this_property": ["Our DFT code, r²SCAN DFPT permittivity and Born charges with their ground state (16 atoms, 48 k-points, further k-points of its own for the field's response): 12 s on 16 vCPUs (AMD EPYC).", "Our DFT code, RPA@r²SCAN dielectric matrix at one q-point with its ground state (16 atoms, 2 k-points, 853 empty bands, 150 eV screening cutoff): 29 s on 16 vCPUs (AMD EPYC).", "Our DFT code, DD-RSH-CAM single point (16 atoms, 36 k-points): 25 s on 16 vCPUs (AMD EPYC).", "Our DFT code, DD-RSH-CAM's screened stand-in single point with band energies (16 atoms, 36 k-points, bands at 6 k-points): 83 s on 16 vCPUs (AMD EPYC).", "Our DFT code, r²SCAN single point (16 atoms, 48 k-points): 7 s on 4 vCPUs (AMD EPYC 9R45).", "Our DFT code, HSE06 single point with band energies (16 atoms, 36 k-points, bands at 6 k-points): 66 s on 16 vCPUs (AMD EPYC).", "Our DFT code, r²SCAN single point with band energies (16 atoms, 108 k-points, bands at 4 k-points): 15 s on 4 vCPUs (AMD EPYC).", "Our DFT code, r²SCAN DFPT Γ-point phonons, permittivity and Born charges with their ground state (16 atoms, 48 k-points, further k-points of its own for the field's response): 91 s on 4 vCPUs (Intel Xeon 6975P-C).", "pydefect, finite-size charge corrections, 13 runs: 2 to 3 s each on 4 vCPUs (AMD EPYC), summing to 28 s.", "Its runs, timed or not, include those on the perfect crystal, and the semilocal search for the defect's structures."]}}